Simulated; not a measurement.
{"formula": "LaCuTe2", "space_group": "P2_1/c", "property": "band gap", "method": {"name": "HSE06, without phonons or spin–orbit coupling, but for the values that name the coupling", "program": "dft", "known_error": "In our tests on 80 compounds of Cu or Ag, HSE06 missed the measured gap by 0.35 eV on average, and was usually too narrow."}, "notes": ["The change that spin–orbit coupling makes to the gap is from HSE06 made self-consistent with it."], "caution": "The crystal's structure or ground state is in some doubt; see the notes after the results.", "values": {"band_gap_eV": 1.21, "gap_type": "direct", "valence_top_at": "Γ", "conduction_bottom_at": "Γ", "least_direct_gap_eV": 1.21, "band_gap_with_spin_orbit_eV": 0.95, "least_direct_gap_with_spin_orbit_eV": 0.95}, "structure": {"cell": {"a": 7.184, "b": 8.088, "c": 7.677, "beta": 95.73}, "sites": [["La", "4e", 0.1916, 0.0487, 0.3021], ["Cu", "4e", 0.443, 0.6519, 0.4516], ["Te", "4e", 0.0934, 0.7192, 0.4971], ["Te", "4e", 0.399, 0.11, 0.724]], "relaxed_in": "r²SCAN+rVV10", "starting_structure": "a calculated one from the Alexandria database"}, "ground_state": {"method": "r²SCAN+rVV10", "program": "dft", "energy_above_hull_meV_per_atom": 45, "band_gap_eV": 0.85, "band_gap_with_spin_orbit_eV": 0.66, "magnetic_order": "none"}, "notes_on_the_results": {"notes": ["The remaining notes are on the crystal's structure and ground state.", "Learned potentials relaxed some other structures of this formula and put them higher, and DFT didn't calculate them, so one may still be lower."]}, "run_times": {"this_property": ["HSE06 single point with band energies (16 atoms, 40 k-points, bands at 3 k-points): 38 s on 32 vCPUs (AMD EPYC).", "HSE06 single point (16 atoms, 40 k-points): 36 s on 32 vCPUs (AMD EPYC).", "HSE06 single point (16 atoms, 8 k-points): 16 s on 16 vCPUs (AMD EPYC).", "HSE06+SOC single point (16 atoms, 8 k-points): 2.4 min on 16 vCPUs (AMD EPYC).", "Together these used 82 vCPU-minutes."]}}